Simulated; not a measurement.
{"formula": "FeGaAl", "space_group": "Pmmm", "property": "orbital make-up of the electronic states", "method": {"name": "r²SCAN, with Löwdin's projections of the states", "program": "our DFT code", "known_error": "In our tests on 61 crystals, our DFT code and VASP agreed within 0.05 eV on a centre and 1 point on a share nine times in ten, but another choice of orbitals often changes a share by 10 to 60% of itself, and typically moves a centre by 0.1 eV, or by 0.3 for an early metal's d and 0.7 for a metal's p."}, "notes": ["Our DFT code projects the states on free atoms' orbitals, made orthogonal by Löwdin's method, and our own script averages over energy, so counts and shares are approximate.", "A shell's centre is the mean energy of the middle 80% of its filled states, over all its element's atoms, and its marks are the means around their 10% and 90% points. Its count includes its share of the bonds, so a formally empty shell has one too.", "Energies are from the Fermi level, and states are counted down to −12 eV, or −17 for Ga 4s, Ga 4p and Al 3p. A shell may have gaps between its marks, so its centre is a mean and needn't be a level. Weight in a distant band can pull a mark far out, and the centre too.", "Densities of states are of both spins, and are converged to about 5%, except beside narrow peaks and in dips. Those at the Fermi level are averaged over about 0.1 eV, so beside a steep edge they take in its tail.", "The rest of the states lies in shells that aren't named, such as most elements' outer s, or in no orbital, as between the atoms. Most metals' empty p shells aren't projected on, so their neighbours' counts and shares take in part of that weight.", "The remaining notes are on the crystal's structure and ground state.", "r²SCAN puts the magnetic metals Cr, Fe and Co too low in energy beside many of their compounds, so one that has been made can seem unstable, most of all where that element is among its competing phases.", "r²SCAN can give a metal moments that are too large, or that the real one lacks, and can choose the wrong order."], "structure": {"cell": {"a": 2.6, "b": 4.206, "c": 4.24}, "sites": [["Fe", "1a", 0, 0, 0], ["Ga", "1f", 0.5, 0.5, 0], ["Al", "1d", 0.5, 0, 0.5]], "relaxed_in": "r²SCAN", "starting_structure": "a calculated one from the Alexandria database"}, "values": {"filled_shells": {"Fe 3d": {"electrons_per_atom": 7.0, "centre_eV": -2.61, "lower_mark_eV": -4.5, "upper_mark_eV": -0.9}, "Ga 4s": {"electrons_per_atom": 1.1, "centre_eV": -7.25, "lower_mark_eV": -10.1, "upper_mark_eV": -3.7}, "Ga 4p": {"electrons_per_atom": 2.2, "centre_eV": -4.08, "lower_mark_eV": -8.2, "upper_mark_eV": -1.3}, "Al 3p": {"electrons_per_atom": 2.1, "centre_eV": -3.93, "lower_mark_eV": -8.3, "upper_mark_eV": -1.2}}, "states_at_the_fermi_level_per_eV_per_atom": 0.087, "mean_states_per_eV_per_atom_in_ranges_from_the_fermi_level": {"−1.5 to 0 eV": 0.46, "−0.3 to 0 eV": 0.13, "0 to 0.3 eV": 0.12, "0 to 1.5 eV": 0.62}, "shares_at_the_fermi_level_percent": {"Fe 3d": 61, "Ga 4p": 15, "Al 3p": 15, "Ga 4s": 2, "the rest": 7}, "states_at_the_fermi_level_per_eV_per_atom_of_its_element": {"Fe 3d": 0.16, "Ga 4s": 0.005, "Ga 4p": 0.039, "Al 3p": 0.038}}, "ground_state": {"method": "r²SCAN", "program": "our DFT code", "energy_above_hull_meV_per_atom": 12, "magnetic_order": "antiferromagnetic"}, "notes_on_the_results": {"notes": ["Within 1.5 eV of the Fermi level the density of states, per eV and atom and averaged over about 0.1 eV, is highest (1.07) at +0.95 eV. It stays above half of that from +0.43 to +1.28 eV. Within 1.5 eV of the Fermi level it is lowest (0.056) at −0.05 eV."]}, "run_times": {"this_property": ["Our DFT code, r²SCAN single point with density of states (6 atoms, 275 k-points, 3,025-point k-mesh for the density of states, spin-polarised): 23 s on 16 vCPUs (AMD EPYC)."]}}